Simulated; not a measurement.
{"formula": "Ag2HgSiS4", "space_group": "I-42m", "property": "point defect", "of": {"defect": "S vacancy"}, "method": {"name": "HSE06 supercell at one k-point, with the atoms held where r²SCAN left them after a search in PBEsol, and corrected for its size", "program": "VASP 6.6.1, with our DFT code for the band gap and the permittivities, and pydefect 0.10.1 for the correction", "known_error": "Seven anion vacancies' levels were 0.5 eV from measured ones on average."}, "notes": ["Charges from +2 to 0 were calculated, in a supercell of 48 atoms whose images lie 10.5 Å apart. There, at one mean-value k-point, away from Γ, VASP relaxed eight defect structures with PBEsol, and then, with r²SCAN, the best at each charge that the defect held. A relaxation stops, often at its first step in the second functional, once it is predicted to gain under 4 meV more in the first or 8 meV in the second, and that gain is counted. One that runs out of steps may have up to 50 meV left. The size correction (after Kumagai and Oba) uses a static permittivity of 9.4 to 15.1 by axis.", "VASP then ran HSE06 on three of the defect's structures and on the perfect cell, with the atoms held. Those are the states that were stable in r²SCAN or might become so, and the hybrid hasn't tested any other charge. The valence-band top is the perfect cell's highest level, moved by r²SCAN's step from its k-point to the true top, and the gap of 1.5 eV is HSE06's by our DFT code. These values leave out spin–orbit coupling, which hardly changes the ground state's gap.", "Only the nearest neighbours are listed, so longer bonds may be left out.", "The remaining notes are on the crystal's structure and ground state.", "r²SCAN puts Cu's and Ag's filled d levels too high, so such a compound's gap is typically 0.6 to 1.1 eV too narrow, and can close."], "caution": "Some of these results are doubtful; see the notes after them.", "values": {"host_band_gap_eV": 1.53, "stable_charges": null, "transition_levels": [{"charges": "+2/0", "above_valence_band_eV": 0.71, "below_conduction_band_eV": 0.82}]}, "structure": {"cell": {"a": 5.567, "c": 11.573}, "sites": [["Ag", "4d", 0, 0.5, 0.25], ["Hg", "2a", 0, 0, 0], ["Si", "2b", 0, 0, 0.5], ["S", "8i", 0.2155, 0.2155, 0.3873]], "relaxed_in": "r²SCAN", "starting_structure": "a calculated one, made by putting other elements into a structure from the Materials Project or the Crystallography Open Database and relaxing it with the learned potential PET-OMat"}, "ground_state": {"method": "r²SCAN", "program": "our DFT code", "energy_above_hull_meV_per_atom": 10, "magnetic_order": "none"}, "notes_on_the_results": {"notes": ["The study in r²SCAN has these doubts. A separate search, for the crystal's doping limits, found this defect lower, with a formation energy at the valence-band top of 2.87 eV at a charge of −1. So which charges are stable isn't settled, nor is any level or energy that this undercuts. The hybrid ran only on its structures, so a level beside a charge of −1 isn't settled here either.", "As the Fermi level rises through the gap, the defect's charge seems to go from +2 to 0. (+2/0) lies 0.71 eV above the valence-band top and 0.82 eV below the conduction-band bottom. It takes more than one electron at once (negative U), and there the charge +1 lies 0.50 eV higher. No negative state was found to be stable in the gap.", "Counting from the valence-band top, the study from r²SCAN's energies, in the same gap, has (+2/0) at 0.58 eV.", "At a charge of +2, its nearest Si (at first 2.14 Å away) moves about 0.7 Å outwards, its 2 nearest Ag (at first 2.54 Å away) move about 0.7 Å outwards, and its nearest Hg (at first 2.59 Å away) moves about 0.65 Å outwards. At a charge of 0, one Hg atom nearby moves 1.5 Å towards the site, and then has 1 Si at 2.51 Å and 2 S at 2.85 Å.", "No run was made at a negative charge, since the search stops where PBEsol shows no level of the defect's own for more electrons, so such a state isn't ruled out.", "The remaining notes are on the crystal's structure and ground state.", "The crystal lies 10 meV per atom above another structure of this formula, one built by analogy with a form of Cu₂HgSiS₄, in space group Pmn2_1."]}, "run_times": {"this_property": ["Our DFT code, HSE06 single point with band energies (8 atoms, 75 k-points, bands at 3 k-points): 37 s on 16 vCPUs (AMD EPYC).", "Our DFT code, r²SCAN single point with band energies (8 atoms, 147 k-points, bands at 4 k-points): 7 s on 4 vCPUs (AMD EPYC).", "Our DFT code, r²SCAN DFPT Γ-point phonons, permittivity and Born charges with their ground state (8 atoms, 147 k-points, 8×8×8 k-mesh for the density and further k-points of its own for the field's response): 43 s on 16 vCPUs (AMD EPYC).", "Our DFT code, r²SCAN DFPT Γ-point phonons with their ground state (8 atoms, 600 k-points): 47 s on 16 vCPUs (AMD EPYC).", "pydefect, finite-size charge corrections, 10 runs: 2 to 3 s each on 4 vCPUs, summing to 25 s.", "Its runs, timed or not, include those on the perfect crystal, and the semilocal search for the defect's structures."]}}